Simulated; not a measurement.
{"formula": "Na2CaZn2S4", "space_group": "C2/m", "property": "effective masses", "method": {"name": "r²SCAN without spin–orbit coupling or phonons, as the bare bands' conductivity masses, averaged over each edge's carriers at 300 K", "program": "The DFT code and BoltzTraP2 26.3.1", "known_error": "In our tests against HSE06 with spin–orbit coupling, r²SCAN's mean masses were 8% off for the electrons of 12 semiconductors and 13% off for the holes of nine, which were mostly too light."}, "notes": ["A carrier's mass is the harmonic mean over directions.", "The distance to the next band is the least at one k-point, among the states within 0.1 eV of the edge.", "Coordinates of k are in the reciprocal axes of the conventional cell.", "The remaining notes are on the crystal's structure and ground state.", "The gap in r²SCAN is typically 20 to 30% too narrow, by our tests."], "values": {"electron_mass_mₑ": 0.3, "electron_masses_by_direction_mₑ": {"along b": 0.28, "at 25° from the normal to the bc plane": 0.29, "at 15° from [10−1]": 0.34}, "electron_density_of_states_mass_mₑ": 0.29, "effective_density_of_conduction_states_at_300_K_per_cm3": 4e+18, "conduction_bottom_at": "Γ", "distance_to_the_next_conduction_band_eV": 0.51, "hole_mass_mₑ": 0.96, "hole_masses_by_direction_mₑ": {"along b": 0.36, "at 3° from c": 3.1, "at 3° from the normal to the bc plane": 44}, "hole_density_of_states_mass_mₑ": 3.2, "effective_density_of_valence_states_at_300_K_per_cm3": 1.4e+20, "valence_top_at": "zone-boundary point k = (0, 0, 0.5)", "distance_to_the_next_valence_band_eV": 0.13}, "structure": {"cell": {"a": 15.236, "b": 3.866, "c": 7.874, "beta": 121.15}, "sites": [["Na", "4i", 0.1188, 0, 0.6855], ["Ca", "2a", 0, 0, 0], ["Zn", "4i", 0.3324, 0, 0.6293], ["S", "4i", 0.2244, 0, 0.272], ["S", "4i", 0.4975, 0, 0.2531]], "relaxed_in": "r²SCAN", "starting_structure": "a calculated one from the Alexandria database"}, "ground_state": {"method": "r²SCAN", "program": "dft", "energy_above_hull_meV_per_atom": 62, "magnetic_order": "none"}, "run_times": {"this_property": ["r²SCAN single point with band energies (9 atoms, 48 k-points, bands at 85 k-points): 13 s on 4 vCPUs (Intel Xeon).", "r²SCAN single point with band energies, 4 runs (9 atoms, 48 k-points): from 6 s (bands at 320 k-points) to 13 s (bands at 285 k-points) on 16 vCPUs (Intel Xeon), summing to 39 s.", "BoltzTraP2, band interpolation and Boltzmann transport (9 atoms, 5 bands, 583 irreducible k-points): 9 s on 4 vCPUs (AMD EPYC).", "Together these used 12 vCPU-minutes."]}}